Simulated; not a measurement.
{"material": "amorphous SiO₂/largely crystalline HfO₂ with an oxide layer of 50% Ga and 50% Sn", "family": "dipole layers between amorphous silica and largely crystalline hafnia", "design": {"dopant": "Sn", "codopant": "Ga", "share": 50}, "added_cations_1e14_per_cm2": {"Ga": 3.63, "Sn": 3.63}, "method": "Learned potentials made this structure. NEP89 quenched the two films, and PET-MAD relaxed them, and then, with every mass set to 25 u, melted the middle of the stack at 5000 K, held it at 3200 K for 4.5 ps, cooled it to 1400 K in 9 ps and then to 100 K, and relaxed it. r²SCAN at 500 eV (PAW, Γ point, dipole correction) then relaxed it for up to 12 steps, towards 0.12 eV/Å. Atoms tagged 0 stayed where the potentials put them, and those tagged 2 moved as one body. The undoped stacks' and crystalline oxides' values were calculated beforehand in the DFT code, with the same PAW files. A threshold shift is the vacuum step of a blank, which is the same stack with a layer of HfO₂, less this stack's.", "check_against_measurements": "This method missed its check: for six elements, differences between mean shifts were 0.32 V off, where 0.25 was allowed and predicting no change gives 0.44. That supports a large change's direction, and not its size. The other quantities are unchecked. No measured shift was compared for Ga. No measured shift was compared for Sn.", "limits": "There is no silicon channel, gate metal or fixed charge, and the layer was put at the interface by hand. The potentials have no explicit long-range electrostatics. PET-MAD's energies favour large dipoles more than r²SCAN's do, so it probably exaggerates differences between layers. The slab's free faces can set its gap. The melt's height is fixed by an assumed volume for each oxide, which the added thickness mostly repeats.", "note": "This is one small glass. Its step scatters from glass to glass by 0.6 to 1.2 V, depending on the layer, so only the mean of many is a prediction. A state's shares are as the DFT code divides it among the atoms, and another division would give other shares.", "zero_of_the_shifts": "The blank only adds HfO₂ to HfO₂, which should shift nothing, yet its vacuum step lies 0.26 ± 0.05 V from that of the stack with no layer, for an unknown cause. So the zero of these shifts is unsure by about that much, and those from the blank were mostly more negative than the measured ones.", "threshold_shift_of_all_cells_V": {"mean": 0.035, "standard_error": 0.071, "cells": 122, "mean_from_the_stack_with_no_layer": 0.296}, "r2SCAN": {"vacuum_step_hafnia_less_silica_eV": -0.796, "slab_gap_eV": 2.084, "highest_filled_state_shares": {"O": 0.91, "Si": 0.0, "Hf": 0.01, "Sn": 0.04, "Ga": 0.03}, "lowest_empty_state_shares": {"O": 0.59, "Si": 0.03, "Hf": 0.03, "Sn": 0.29, "Ga": 0.05}, "threshold_shift_V": -0.499, "largest_force_left_eV_per_angstrom": 0.03, "dopants": {"Ga": {"effective_coordination_number": 4.13, "oxygen_bond_angstrom": 1.879, "share_of_its_oxygens_on_Si": 0.14, "share_of_its_oxygens_on_Hf": 0.57}, "Sn": {"effective_coordination_number": 4.55, "oxygen_bond_angstrom": 2.077, "share_of_its_oxygens_on_Si": 0.13, "share_of_its_oxygens_on_Hf": 0.6}}, "Si_O_Si_bridges": 46, "oxygens_on_one_Si": 4, "O_O_bonds": 1}, "structure_from_the_learned_potentials": {"cell_angstrom": [10.5, 10.5, 29.0], "elements": "O O Si O O O O Si O O O Si O O O Si O Si Si O O O O O O O Si O Si Si O O O Si O O Si O Si O Si O O O O Si O O Si O Si O O O O Si O O Si O O Si Si O O Si Si O Si Si O O O O Hf O O O O O O O O O Hf Hf O Hf Hf O O Hf O Hf O O O Hf O Hf Hf O O O O O O Hf Hf O O O Hf Hf O O Hf O Hf O O Hf O O O Hf O O O O Hf Hf O Hf O O O Hf O O O O Hf Hf O Sn O O O Ga O O O O Sn O Ga O Sn Ga O O O Sn O Ga", "tags": "1000100110000110010010110010011010101111100110011111001110000100111100112212111222122212111221121121212122212211121212112222122111122211211121211111111111111111111111", "positions_angstrom": [[6.384, 9.078, 10.053], [10.329, 9.98, 5.613], [3.38, 1.358, 6.316], [6.757, 5.049, 8.51], [0.758, 9.352, 10.067], [6.169, 8.656, 5.813], [4.841, 9.188, 7.995], [3.621, 9.383, 11.874], [2.258, 7.237, 10.511], [3.032, 5.545, 5.388], [8.821, 7.913, 5.689], [7.364, 7.682, 6.356], [7.902, 3.769, 6.541], [8.232, 7.425, 10.654], [3.342, 1.857, 10.516], [0.332, 0.782, 6.431], [10.494, 8.426, 7.721], [4.311, 2.053, 9.244], [10.331, 9.633, 8.81], [9.469, 2.91, 8.537], [9.087, 4.161, 10.815], [4.723, 3.605, 9.137], [4.614, 6.178, 9.886], [5.537, 0.973, 9.364], [10.488, 4.592, 6.833], [1.016, 7.548, 5.422], [10.209, 3.479, 9.854], [3.54, 8.05, 6.05], [9.413, 3.357, 6.976], [3.661, 6.667, 11.129], [10.182, 3.371, 13.046], [0.295, 0.471, 8.035], [0.394, 2.315, 10.768], [10.304, 8.426, 6.091], [1.962, 8.47, 14.917], [1.853, 0.997, 5.995], [1.205, 8.278, 11.156], [4.316, 7.914, 12.038], [3.626, 1.784, 12.102], [5.068, 2.461, 12.346], [0.631, 2.158, 12.379], [9.912, 2.078, 6.109], [6.963, 6.157, 6.052], [6.089, 4.599, 11.206], [0.817, 4.566, 9.313], [3.625, 4.202, 6.154], [1.872, 6.428, 7.553], [2.039, 9.166, 12.248], [7.733, 8.433, 9.458], [3.838, 9.701, 10.304], [5.588, 4.869, 9.678], [0.219, 0.689, 12.937], [3.558, 1.579, 7.923], [3.666, 2.724, 5.464], [4.873, 7.39, 17.974], [5.162, 9.884, 9.398], [3.906, 0.259, 12.683], [4.324, 0.111, 5.849], [2.386, 6.914, 6.069], [5.187, 4.408, 6.521], [7.48, 7.823, 7.956], [8.906, 7.357, 12.154], [4.714, 9.126, 6.394], [2.556, 3.998, 7.377], [8.824, 5.837, 12.773], [8.902, 4.24, 12.428], [5.921, 3.803, 12.63], [2.243, 2.436, 12.711], [6.7, 4.818, 6.898], [1.29, 4.928, 7.789], [8.331, 8.424, 13.233], [8.794, 9.653, 9.301], [6.612, 5.676, 23.548], [1.362, 8.43, 21.787], [3.227, 3.241, 18.319], [1.354, 5.703, 21.596], [1.345, 9.681, 17.947], [8.386, 9.717, 17.937], [6.633, 7.103, 19.763], [4.866, 8.432, 21.776], [4.865, 0.457, 21.591], [6.612, 0.426, 23.543], [3.106, 9.78, 19.913], [3.11, 5.678, 23.542], [10.115, 9.55, 22.085], [8.36, 1.713, 23.18], [3.082, 4.557, 19.875], [8.361, 6.962, 23.178], [1.331, 0.615, 19.422], [6.708, 1.79, 19.794], [10.073, 7.218, 16.187], [4.862, 1.715, 23.174], [4.861, 3.181, 21.785], [4.904, 0.67, 19.487], [6.61, 4.585, 19.976], [10.112, 8.115, 23.612], [1.814, 7.14, 17.557], [8.399, 0.58, 19.468], [6.61, 8.118, 23.599], [4.92, 6.014, 19.498], [4.862, 6.967, 23.169], [3.059, 1.754, 19.699], [6.61, 2.867, 23.609], [8.323, 1.972, 17.802], [1.358, 3.178, 21.785], [10.109, 5.673, 23.548], [8.368, 8.427, 21.787], [10.08, 8.533, 17.816], [10.107, 4.297, 22.078], [10.109, 2.865, 23.605], [10.189, 7.105, 19.287], [10.188, 4.606, 19.927], [8.353, 5.995, 19.5], [3.108, 4.298, 22.078], [10.111, 9.811, 19.9], [3.115, 8.117, 23.599], [1.46, 3.173, 15.786], [10.115, 0.425, 23.557], [10.071, 3.324, 18.274], [3.079, 7.094, 19.742], [3.109, 2.866, 23.605], [3.115, 9.55, 22.074], [8.368, 0.451, 21.6], [4.863, 5.702, 21.592], [8.375, 4.529, 18.119], [1.36, 1.714, 23.177], [3.116, 0.426, 23.541], [4.141, 6.676, 15.215], [1.276, 4.539, 17.811], [6.628, 9.795, 19.867], [6.639, 3.258, 18.396], [6.612, 4.299, 22.079], [8.358, 3.174, 21.785], [1.359, 6.964, 23.176], [1.442, 2.15, 17.732], [6.706, 3.377, 16.246], [8.359, 5.702, 21.596], [1.397, 5.921, 19.351], [8.102, 7.196, 17.801], [1.713, 1.388, 15.123], [1.357, 0.455, 21.596], [3.289, 5.489, 12.148], [6.618, 9.55, 22.074], [3.191, 8.524, 18.296], [9.967, 9.847, 15.631], [6.56, 8.568, 18.09], [10.497, 7.601, 11.945], [4.922, 2.119, 18.067], [4.862, 9.853, 17.927], [5.145, 4.286, 15.898], [5.063, 4.417, 13.887], [7.716, 1.047, 14.727], [1.764, 5.248, 14.848], [10.133, 1.82, 19.611], [8.167, 9.663, 14.825], [3.439, 3.516, 16.183], [3.435, 5.534, 13.937], [7.509, 3.597, 13.025], [8.01, 6.438, 15.816], [8.226, 2.326, 15.898], [5.408, 6.116, 15.714], [4.97, 4.598, 18.01], [9.906, 3.187, 16.091], [1.07, 10.155, 14.467], [7.028, 8.477, 15.886], [1.353, 6.892, 15.728]]}, "structure_after_r2SCAN": {"cell_angstrom": [10.5, 10.5, 29.0], "elements": "O O Si O O O O Si O O O Si O O O Si O Si Si O O O O O O O Si O Si Si O O O Si O O Si O Si O Si O O O O Si O O Si O Si O O O O Si O O Si O O Si Si O O Si Si O Si Si O O O O Hf O O O O O O O O O Hf Hf O Hf Hf O O Hf O Hf O O O Hf O Hf Hf O O O O O O Hf Hf O O O Hf Hf O O Hf O Hf O O Hf O O O Hf O O O O Hf Hf O Hf O O O Hf O O O O Hf Hf O Sn O O O Ga O O O O Sn O Ga O Sn Ga O O O Sn O Ga", "tags": "1000100110000110010010110010011010101111100110011111001110000100111100112212111222122212111221121121212122212211121212112222122111122211211121211111111111111111111111", "positions_angstrom": [[6.406, 9.092, 10.043], [10.329, 9.98, 5.613], [3.38, 1.358, 6.316], [6.757, 5.049, 8.51], [0.79, 9.298, 10.032], [6.169, 8.656, 5.813], [4.841, 9.188, 7.995], [3.642, 9.393, 11.84], [2.439, 7.224, 10.424], [3.032, 5.545, 5.388], [8.821, 7.913, 5.689], [7.364, 7.682, 6.356], [7.902, 3.769, 6.541], [8.27, 7.417, 10.612], [3.38, 1.856, 10.516], [0.332, 0.782, 6.431], [10.494, 8.426, 7.721], [4.33, 2.052, 9.232], [10.331, 9.633, 8.81], [9.469, 2.91, 8.537], [9.162, 4.19, 10.765], [4.723, 3.605, 9.137], [4.776, 6.214, 9.863], [5.572, 0.987, 9.322], [10.488, 4.592, 6.833], [1.016, 7.548, 5.422], [10.262, 3.467, 9.834], [3.54, 8.05, 6.05], [9.413, 3.357, 6.976], [3.832, 6.708, 11.099], [10.311, 3.44, 12.994], [0.295, 0.471, 8.035], [0.477, 2.327, 10.751], [10.304, 8.426, 6.091], [2.584, 8.533, 14.819], [1.853, 0.997, 5.995], [1.299, 8.177, 11.048], [4.441, 7.987, 11.988], [3.691, 1.826, 12.096], [5.202, 2.353, 12.291], [0.786, 2.25, 12.362], [9.912, 2.078, 6.109], [6.963, 6.157, 6.052], [6.205, 4.504, 11.144], [0.855, 4.564, 9.305], [3.625, 4.202, 6.154], [1.872, 6.428, 7.553], [2.072, 9.063, 12.192], [7.75, 8.437, 9.45], [3.867, 9.763, 10.289], [5.632, 4.842, 9.671], [0.562, 0.778, 12.98], [3.558, 1.579, 7.923], [3.666, 2.724, 5.464], [5.579, 7.385, 17.827], [5.194, 9.901, 9.381], [3.795, 0.274, 12.696], [4.324, 0.111, 5.849], [2.386, 6.914, 6.069], [5.187, 4.408, 6.521], [7.48, 7.823, 7.956], [9.051, 7.311, 12.055], [4.714, 9.126, 6.394], [2.556, 3.998, 7.377], [8.835, 5.826, 12.722], [9.008, 4.241, 12.372], [6.108, 3.677, 12.541], [2.386, 2.641, 12.677], [6.7, 4.818, 6.898], [1.29, 4.928, 7.789], [8.724, 8.501, 13.096], [8.8, 9.67, 9.297], [7.321, 5.664, 23.39], [2.071, 8.418, 21.63], [3.912, 3.224, 18.192], [2.062, 5.691, 21.438], [2.035, 9.69, 17.788], [9.066, 9.74, 17.8], [7.317, 7.096, 19.646], [5.575, 8.42, 21.618], [5.573, 0.445, 21.433], [7.321, 0.414, 23.386], [3.808, 9.773, 19.746], [3.818, 5.666, 23.384], [10.824, 9.538, 21.927], [9.069, 1.701, 23.023], [3.789, 4.559, 19.719], [9.07, 6.95, 23.02], [2.029, 0.617, 19.266], [7.402, 1.788, 19.643], [10.705, 7.248, 16.078], [5.571, 1.703, 23.017], [5.57, 3.169, 21.628], [5.593, 0.667, 19.336], [7.301, 4.576, 19.818], [10.821, 8.103, 23.455], [2.486, 7.138, 17.426], [9.088, 0.594, 19.322], [7.319, 8.106, 23.442], [5.61, 6.013, 19.35], [5.57, 6.955, 23.012], [3.755, 1.746, 19.567], [7.318, 2.856, 23.451], [9.002, 1.987, 17.66], [2.067, 3.166, 21.627], [10.818, 5.661, 23.39], [9.077, 8.415, 21.63], [10.755, 8.563, 17.72], [10.816, 4.285, 21.92], [10.817, 2.854, 23.448], [10.882, 7.092, 19.15], [10.889, 4.596, 19.78], [9.046, 5.994, 19.364], [3.817, 4.286, 21.92], [10.811, 9.795, 19.731], [3.824, 8.105, 23.441], [2.127, 3.199, 15.676], [10.824, 0.413, 23.399], [10.754, 3.32, 18.146], [3.776, 7.094, 19.582], [3.818, 2.855, 23.447], [3.824, 9.538, 21.916], [9.076, 0.44, 21.442], [5.572, 5.69, 21.435], [9.07, 4.546, 17.966], [2.069, 1.702, 23.019], [3.825, 0.414, 23.384], [4.802, 6.729, 15.082], [1.947, 4.528, 17.667], [7.321, 9.789, 19.721], [7.328, 3.261, 18.243], [7.321, 4.287, 21.922], [9.067, 3.162, 21.627], [2.068, 6.952, 23.019], [2.124, 2.141, 17.618], [7.364, 3.404, 16.094], [9.068, 5.69, 21.438], [2.089, 5.915, 19.2], [8.781, 7.224, 17.706], [2.402, 1.396, 15.016], [2.066, 0.443, 21.438], [3.572, 5.531, 12.134], [7.327, 9.538, 21.916], [3.884, 8.518, 18.132], [10.559, 9.844, 15.509], [7.241, 8.578, 17.966], [10.637, 7.324, 11.711], [5.611, 2.124, 17.932], [5.556, 9.857, 17.781], [5.778, 4.328, 15.805], [5.357, 4.316, 13.821], [8.303, 1.068, 14.639], [2.335, 5.279, 14.806], [10.817, 1.811, 19.473], [8.748, 9.696, 14.72], [4.085, 3.528, 16.094], [3.954, 5.595, 13.895], [7.681, 3.456, 12.903], [8.666, 6.455, 15.738], [8.885, 2.357, 15.764], [6.108, 6.117, 15.443], [5.666, 4.614, 17.837], [10.584, 3.173, 15.956], [1.654, 10.216, 14.377], [7.666, 8.488, 15.803], [1.968, 6.954, 15.622]]}, "run_times": ["melt and quench of 2 cells with the learned potential PET-MAD, 64 runs (166 atoms): 2,485 to 5,979 s each on 4 vCPUs (AMD EPYC, Intel Xeon).", "r²SCAN relaxation, 128 runs (166 atoms): 150 to 1,558 s each on 16 vCPUs (AMD EPYC, Intel Xeon).", "HSE06 single point, 4 runs (166 atoms): 434 to 637 s each on 16 vCPUs (AMD EPYC)."]}